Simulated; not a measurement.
{"formula": "Na2Pb3NpSe6", "space_group": "C2/m", "property": "orbital make-up of the electronic states", "method": {"name": "r²SCAN+rVV10, with Löwdin's projections of the states", "program": "our DFT code", "known_error": "In our tests on 61 crystals, our DFT code and VASP agreed within 0.05 eV on a centre and 1 point on a share nine times in ten, but another choice of orbitals often changes a share by 10 to 60% of itself, and typically moves a centre by 0.1 eV, or by 0.3 for an early metal's d and 0.7 for a metal's p."}, "notes": ["Our DFT code projects the states on free atoms' orbitals, made orthogonal by Löwdin's method, and our own script averages over energy, so counts and shares are approximate.", "A shell's centre is the mean energy of the middle 80% of its filled states, over all its element's atoms, and its marks are the means around their 10% and 90% points. Its count includes its share of the bonds, so a formally empty shell has one too.", "Energies are from the valence-band top, and states are counted down to −12 eV, or −17 for Pb 6s, Pb 6p, Np 6d and Se 4p. A shell may have gaps between its marks, so its centre is a mean and needn't be a level. Weight in a distant band can pull a mark far out, and the centre too.", "In reality the 5f states of Np are much changed by spin–orbit coupling and by correlation, which are left out, so their figures are only a rough guide.", "The shares of the highest filled and the lowest empty state are means over any states that are degenerate with them. Those within 0.3 eV can differ, since a flatter band nearby can outweigh that state.", "The rest of the states lies in shells that aren't named, such as most elements' outer s, or in no orbital, as between the atoms. Most metals' empty p shells aren't projected on, so their neighbours' counts and shares take in part of that weight.", "The d shell of Np is wide enough to take in part of the neighbours' states, so its weight in the filled states can be too high.", "These states are calculated without spin–orbit coupling, which would split Pb 6p and Se 4p.", "The remaining notes are on the crystal's structure and ground state.", "A partly filled 5f shell has several states in r²SCAN, and a calculation can end in one that is up to 0.1 eV per atom above the lowest, with another gap and another ranking of the magnetic orders.", "The ground state's moments on neptunium are the spins alone, without the orbital moments that spin–orbit coupling brings. The real moments on neptunium, and their order, may be quite different, or they may vanish.", "r²SCAN puts the filled 5f levels of neptunium too high and the empty ones too low, so the real gap may be much wider than r²SCAN's.", "With spin–orbit coupling a gap in r²SCAN+rVV10 is usually too narrow, so it needn't be nearer the real one than the gap without.", "r²SCAN+rVV10 can choose the wrong magnetic order, or give one to a crystal that really has none."], "caution": "The crystal's structure or ground state is in some doubt; see the notes after the results.", "values": {"filled_shells": {"Pb 6s": {"electrons_per_atom": 1.9, "centre_eV": -7.09, "lower_mark_eV": -9.0, "upper_mark_eV": -1.1}, "Pb 6p": {"electrons_per_atom": 1.6, "centre_eV": null, "lower_mark_eV": null, "upper_mark_eV": -1.6}, "Np 6d": {"electrons_per_atom": 2.3, "centre_eV": null, "lower_mark_eV": null, "upper_mark_eV": -1.1}, "Np 5f": {"electrons_per_atom": 4.0, "centre_eV": -0.99, "lower_mark_eV": -1.9, "upper_mark_eV": -0.4}, "Se 4p": {"electrons_per_atom": 4.7, "centre_eV": -2.04, "lower_mark_eV": -3.9, "upper_mark_eV": -0.8}}, "shares_within_0.3_eV_of_the_valence_band_top_percent": {"Se 4p": 60, "Np 5f": 25, "Pb 6s": 10, "Pb 6p": 2, "Np 6d": 1, "the rest": 2}, "shares_within_0.3_eV_of_the_conduction_band_bottom_percent": {"Np 5f": 77, "Se 4p": 15, "Pb 6p": 4, "Pb 6s": 1, "the rest": 3}, "shares_of_the_highest_filled_state_percent": {"Se 4p": 62, "Np 5f": 26, "Pb 6s": 11, "Pb 6p": 1, "the rest": 1}, "shares_of_the_lowest_empty_state_percent": {"Np 5f": 79, "Se 4p": 11, "Pb 6p": 7, "the rest": 3}}, "structure": {"cell": {"a": 7.362, "b": 12.673, "c": 7.426, "beta": 108.82}, "sites": [["Na", "4g", 0, 0.1669, 0], ["Pb", "2c", 0, 0, 0.5], ["Pb", "4h", 0, 0.334, 0.5], ["Np", "2b", 0, 0.5, 0], ["Se", "4i", 0.2657, 0, 0.2449], ["Se", "8j", 0.2353, 0.3431, 0.2305]], "relaxed_in": "r²SCAN+rVV10", "starting_structure": "a calculated one from the Alexandria database"}, "ground_state": {"method": "r²SCAN+rVV10", "program": "our DFT code", "energy_above_hull_meV_per_atom": 0, "magnetic_order": "antiferromagnetic"}, "notes_on_the_results": {"notes": ["Part of Pb 6p lies far down, among the s bands, which pull its lower mark down to −11.8 eV, and can pull its centre too, which comes out at −3.73 eV, so neither is given as a value.", "Part of Np 6d lies far down, among the s bands, which pull its lower mark down to −12.3 eV, and can pull its centre too, which comes out at −3.88 eV, so neither is given as a value.", "The remaining notes are on the crystal's structure and ground state.", "The ground state's band edges weren't searched for again with spin–orbit coupling, so its gap with that may be too wide."]}, "run_times": {"this_property": ["Our DFT code, r²SCAN+rVV10 single point with density of states (24 atoms, 48 k-points, 320-point k-mesh for the density of states, spin-polarised): 7.2 min on 16 vCPUs (AMD EPYC)."]}}